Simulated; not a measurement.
{"formula": "PaCoGeH", "space_group": "P-6m2", "property": "plasma frequency and Fermi velocity", "method": {"name": "r²SCAN", "program": "The DFT code and BoltzTraP2 26.3.1", "known_error": "In our tests on 28 metals, its plasma frequencies missed the measured ones by 13% in the median and were mostly too high, most of all in the magnets Fe and FeSn, at 1.7 and 2.6 times the measured."}, "notes": ["BoltzTraP2 interpolated the bands from 317 irreducible k-points. The sums over the Fermi surface are at 300 K, without spin–orbit coupling. The plasma frequency is Drude's, unscreened. All electrons are taken to have one mean free path λ, which isn't calculated. Correlations that make electrons heavier are left out.", "In reality an actinide's 5f bands are much changed by spin–orbit coupling and by correlation, which are left out, so these figures are only a rough guide wherever those bands reach the Fermi level.", "These are the figures of the magnetic order that is given, and can change much with that order.", "The remaining notes are on the crystal's structure and ground state.", "Few compounds of Pa have been made, so a missing competing phase is likelier than usual.", "DFT can miss strong correlation in the 5f bands of protactinium, so the real states at the Fermi level may be quite different.", "r²SCAN can give a metal moments that are too large, or that the real one lacks, and can choose the wrong order."], "values": {"plasma_frequency_eV": 2.1, "rms_fermi_velocity_1e5_m_per_s": 2.7, "resistivity_times_mean_free_path_1e-16_ohm_m2": 30.3, "lowest_plasma_frequency_eV": 1.73, "highest_plasma_frequency_eV": 2.7, "resistivity_times_mean_free_path_along_best_axis_1e-16_ohm_m2": 19.0, "resistivity_times_mean_free_path_along_worst_axis_1e-16_ohm_m2": 43.1}, "structure": {"cell": {"a": 4.173, "c": 3.66}, "sites": [["Pa", "1a", 0, 0, 0], ["Co", "1d", "1/3", "2/3", 0.5], ["Ge", "1f", "2/3", "1/3", 0.5], ["H", "1c", "1/3", "2/3", 0]], "relaxed_in": "r²SCAN", "starting_structure": "a calculated one from the Alexandria database"}, "ground_state": {"method": "r²SCAN", "program": "dft", "energy_above_hull_meV_per_atom": 0, "magnetic_order": "antiferromagnetic"}, "notes_on_the_results": {"notes": ["The plasma frequency is 1.73 eV in the ab plane and 2.70 along c, with a root mean square of 2.10. On their own k-mesh, these sums have 0.32 states per eV and atom at the Fermi level.", "The resistivity times λ is 43.1 × 10⁻¹⁶ Ω m² in the ab plane and 19.0 along c, with a harmonic mean of 30.3."]}, "run_times": {"this_property": ["r²SCAN single point with band energies, 3 runs (8 atoms, 768 k-points, spin-polarised): from 32 s (bands at 317 k-points) to 48 s (bands at 320 k-points) on 16 vCPUs (Intel Xeon), summing to 1.9 min.", "BoltzTraP2, band interpolation and Boltzmann transport, 2 runs (8 atoms, 8 bands): 5 s (136 irreducible k-points) and 6 s (317 irreducible k-points) on 4 vCPUs (Intel Xeon).", "Together these used 31 vCPU-minutes."]}}